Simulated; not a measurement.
{"material": "amorphous Hf₅₃Al₁₉Nb₁₇Zr₁₁ oxide", "nominal_atomic_percent": {"Al": 6.35, "Hf": 17.73, "Nb": 5.69, "O": 66.56, "Zr": 3.68}, "how_its_cells_were_made": "The learned potential PET-MAD-S 1.6 cooled 6 melts of about 100 atoms (starting temperature 4100 to 4400 K) at 89 to 97 K/ps, with its pressure corrected to DFT's, to 45% of their starting temperature, and then to 300 K in a few ps. VASP, in r²SCAN+rVV10 without spin, then relaxed each glass's atoms and volume at 0 K. Springs kept the hot anions from pairing. So fast a quench leaves more disorder than a real glass has, and the composition may really crystallise or unmix.", "cell": "Number 3 of 6. One cell's values scatter about the glass's.", "atoms_in_the_cell": {"Al": 6, "Hf": 18, "Nb": 6, "O": 66, "Zr": 3}, "structure": {"method": "A learned potential's quench, last relaxed in r²SCAN+rVV10 by our DFT code.", "cubic_cell_side_angstrom": 10.663, "positions_angstrom": {"Al": [[3.23, 3.02, 6.79], [8.01, 0.53, 5.92], [4.3, 5.58, 5.53], [2.87, 5.62, 0.01], [0.65, 7.36, 1.97], [1.79, 6.99, 4.78]], "Hf": [[5.32, 3.36, 0.68], [4.91, 2.86, 4.04], [1.27, 3.66, 4.57], [0.15, 10.42, 0.38], [0.57, 7.36, 9.48], [5.76, 1.79, 7.66], [8.04, 9.65, 9.26], [8.13, 2.23, 9.9], [5.78, 0.28, 1.51], [2.75, 10.64, 8.49], [7.67, 3.91, 5.49], [5.59, 5.0, 8.49], [3.91, 7.93, 2.53], [3.56, 7.62, 7.88], [6.37, 5.99, 3.11], [8.34, 3.32, 2.39], [5.49, 8.23, 10.56], [2.4, 1.94, 1.22]], "Nb": [[9.27, 5.26, 8.01], [4.57, 10.39, 5.11], [0.17, 0.78, 3.48], [0.17, 4.15, 0.59], [8.55, 9.13, 3.39], [6.92, 7.8, 6.09]], "O": [[7.13, 9.65, 2.39], [6.33, 10.15, 10.42], [7.94, 6.03, 6.21], [4.54, 6.53, 3.88], [9.84, 7.42, 2.97], [5.84, 7.28, 1.74], [8.63, 0.07, 4.36], [6.35, 3.54, 7.0], [0.48, 2.27, 0.44], [0.69, 8.46, 0.59], [3.27, 4.09, 4.89], [1.66, 8.64, 8.07], [4.0, 9.16, 9.18], [1.02, 6.05, 0.79], [9.48, 1.73, 2.57], [9.98, 7.02, 7.82], [4.46, 9.47, 1.38], [7.26, 0.92, 8.56], [6.2, 3.1, 9.43], [5.78, 4.67, 4.76], [1.06, 0.5, 7.46], [5.42, 6.65, 6.63], [0.77, 5.56, 4.46], [7.01, 2.7, 3.93], [10.57, 2.23, 4.89], [4.16, 1.85, 5.71], [5.91, 8.99, 5.02], [3.72, 9.86, 6.72], [3.74, 1.79, 8.16], [8.87, 3.75, 0.42], [3.51, 7.04, 0.8], [7.13, 8.82, 7.57], [10.43, 4.19, 2.38], [4.03, 4.55, 7.25], [7.61, 5.32, 8.74], [9.02, 0.52, 10.43], [10.1, 9.2, 9.25], [9.24, 0.04, 7.1], [6.97, 2.04, 1.09], [9.91, 9.89, 2.28], [8.85, 8.48, 5.54], [1.74, 2.27, 3.19], [1.93, 0.41, 10.24], [5.05, 0.87, 3.45], [8.42, 2.19, 6.18], [1.4, 0.27, 2.0], [2.99, 6.77, 6.01], [9.7, 4.44, 6.29], [8.37, 4.92, 3.78], [4.45, 4.76, 10.2], [0.47, 7.75, 5.55], [7.56, 7.35, 3.99], [6.28, 0.55, 6.13], [1.97, 7.48, 3.1], [7.47, 8.0, 10.13], [0.54, 10.31, 4.93], [5.08, 6.89, 9.04], [3.53, 9.4, 4.01], [2.37, 6.43, 9.1], [6.58, 4.5, 1.79], [9.47, 3.05, 8.54], [10.45, 5.32, 9.54], [1.5, 3.14, 6.61], [4.33, 1.54, 0.57], [4.09, 3.31, 2.31], [2.22, 3.94, 0.44]], "Zr": [[0.06, 9.33, 6.76], [10.37, 2.04, 6.97], [9.54, 6.52, 4.83]]}}, "density": {"method": "The volume that VASP's r²SCAN+rVV10 gave after the learned potential's quench.", "known_error": "It was 4% from the measured density (root mean square) in 45 oxide glasses and dense films.", "g_per_cm3": 7.21}, "thermal_conductivity": {"method": "Calculated by the harmonic theory of Allen and Feldman, in r²SCAN+rVV10 without spin, by our plane-wave PAW DFT code. That relaxed the cell's atoms again at its volume, to 0.003 eV/Å, and found its force constants by perturbation theory, at 500 eV and Γ. They were interpolated to 4×4×4 wavevectors, with the long-ranged forces of the Born charges. A mode's diffusivity sums its couplings to the others by the heat flux, and we gave that sum's delta function a Gaussian's standard deviation of 1.2 meV, which is four spacings of the lower half of the modes. The modes have Bose–Einstein statistics, and the structure is frozen at every temperature. Anharmonicity, the long free paths of sound waves, any electrons' heat and a film's interfaces are left out.", "known_error": "It usually reads low, and it failed its check on films. For about 55 bulk oxide glasses at room temperature, it gave a median 0.8 of the measured value, and 0.65 to 1.1 for eight in ten. About a quarter of those were measured as diffusivities, which we multiplied by our own heat capacities. For 19 oxide and nitride films the median was 0.8 too, but that range was 0.5 to 1.6, and it predicted the changes between one laboratory's films no better than assuming none. In–Zn and In–Ga–Zn oxides read 0.45 to 0.75, and no oxide of Hf or Zr could be checked. Other temperatures are nearly unchecked, and the cold values can be much lower still, as Si₃N₄'s was at 100 K.", "at_300_k_w_per_m_k": 0.879, "along_x_y_and_z_at_300_k_w_per_m_k": [0.861, 0.906, 0.871], "by_temperature_w_per_m_k": {"100 K": 0.408, "150 K": 0.58, "200 K": 0.711, "250 K": 0.808, "300 K": 0.879, "400 K": 0.97, "500 K": 1.02, "600 K": 1.05}}, "dielectric_response": {"method": "Perturbation theory in r²SCAN+rVV10 by our DFT code, on a shifted 2×2×2 mesh, with the ions' part from the harmonic modes at Γ. One soft mode can dominate that part in a cell.", "known_error": "These weren't themselves checked against measurements. In 356 oxide cells both constants were a median 2% above those of a method in VASP, whose static constant erred by about 25% against measured oxides. That one was 1.6 to 1.8 times too high for five of nine films with much La or Zr, and only 0.4 to 0.6 of the four highest measured constants, those of Nb₂O₅, SrTa₂O₆, LaLuO₃ and a bismuth borate.", "electronic_dielectric_constant": 4.27, "static_dielectric_constant": 17.2, "mean_born_charges_e": {"Al": 3.15, "Hf": 4.99, "Nb": 5.43, "O": -2.37, "Zr": 5.08}}, "run_times": ["r²SCAN+rVV10 relaxation, perturbation theory with a field and Allen–Feldman sums in our DFT code (99 atoms): 623 s on 16 vCPUs (AMD EPYC)."]}